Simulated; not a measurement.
{"formula": "Nb2Ru3In2", "space_group": "R-3m", "property": "optical response and colour of a metal", "method": {"name": "r²SCAN", "program": "dft", "known_error": "In our tests on 21 metals, its reflectance near 633 nm missed the measured one by 4 percentage points in the median, but by 19 to 28 in copper, TiN and AuAl₂, and in an earlier test by 38 in VN."}, "notes": ["The spectrum is that of independent particles, without local fields or spin–orbit coupling. The free electrons' damping isn't calculated, but taken as 0.1 eV. The transitions between bands are smeared by 0.1 eV, and their lifetimes, which would smooth peaks and dips, are left out.", "A reflectance is a flat surface's at normal incidence, and the colour is that of its mirror reflection in daylight. They and ε are means over polarisations. The film is free-standing and has that mean ε, and the sunlight is AM1.5G. The sphere is far smaller than the wavelength, and a value for a range is a mean over photon energy. The dip is the lowest clear local minimum from 390 to 750 nm, and its place is only rough.", "The lowest plasmon is taken as the first energy at which ε₁ rises through zero with an ε₂ under 2, or under 5 if that zero is sharp. The strongest peak of energy loss can lie far higher. Over 8 eV ε₁ often grazes zero, so the plasmon can be many eV wide, and another zero could have counted. Its energy hasn't been tested against measurement."], "structure": {"cell": {"a": 4.465, "c": 21.676}, "sites": [["Nb", "6c", 0, 0, 0.3795], ["Ru", "3a", 0, 0, 0], ["Ru", "6c", 0, 0, 0.2618], ["In", "6c", 0, 0, 0.1298]], "relaxed_in": "r²SCAN", "starting_structure": "a calculated one from the Alexandria database"}, "values": {"unscreened_plasma_energy_of_free_electrons_eV": 3.62, "least_unscreened_plasma_energy_over_polarisations_eV": 3.45, "polarisation_of_plasmon_and_onset": "along c", "lowest_plasmon_eV": 13.37, "interband_onset_eV": null, "reflectance_percent": {"450 nm": 53, "550 nm": 50, "633 nm": 51, "650 nm": 51}, "permittivity_at_633_nm": {"ε1": 14, "ε2": 21}, "dip_in_reflectance": {"wavelength_nm": 570, "reflectance_percent": 49}, "interband_ε2": {"0.5 eV": 45, "0.75 eV": 36, "1 eV": 22, "1.25 eV": 18, "1.5 eV": 19, "2 eV": 21, "3 eV": 30, "5 eV": 12}, "colour_CIELAB": {"L*": 76, "a*": 0, "b*": -3, "C*": 3}, "sunlight_absorbed_by_an_opaque_piece_percent": 46, "daylight_through_a_10_nm_film_percent": 19, "width_of_hyperbolic_range_eV": 0.0, "absorption_of_a_small_sphere_in_water_um2_per_um3": {"400 to 700 nm": 8.0, "700 to 1350 nm": 4.3}, "mean_interband_ε2_from_800_to_2500_nm": 26}, "ground_state": {"method": "r²SCAN", "program": "dft", "energy_above_hull_meV_per_atom": 56, "magnetic_order": "none"}, "notes_on_the_results": {"notes": ["The free electrons' plasma energy is 3.62 eV (3.5 across c and 3.9 along c). The plasmon is given for light polarised along c, where the crystal conducts best. That polarisation's ε₁ first rises through zero at 1.59 eV, but with an ε₂ of 18 that is too damped to count as a plasmon. The lowest zero that is sharp, or has little loss, is the plasmon at 13.37 eV.", "Up to 8 eV, the mean ε₂ of the transitions between bands has a local peak of 30 at 3.0 eV. For light polarised along c, the ε₂ of the transitions between bands is already over 1 at 0.3 eV, the lowest energy that is looked at, so no onset is given. A clear window, in which it stays under 1 just above the plasmon, is looked for only where the plasmon lies under 5 eV.", "At 633 nm, depending on the polarisation, it reflects 52% across c and 49% along c, a contrast of 3 points.", "The absorption of a small sphere of it in water has no strong, clear peak between 0.5 and 5 eV, but rises to 41 μm² per μm³ by 5 eV. The sphere's plasmon needs ε₁ near −3.5 and a small ε₂.", "From 3.17 eV to 4.17 eV, ε₁ is negative for one polarisation and positive for another, and that is the widest of several such stretches. But to count as hyperbolic it has to be larger in size than ε₂ in both, and no such range is 0.05 eV wide. Within that stretch it comes nearest at 3.55 eV, where ε is −4.2 + 24i across c and 3.4 + 20i along c."]}, "run_times": {"this_property": ["r²SCAN single point with independent-particle optics (7 atoms, 500 k-points, 114 bands, k·p interpolation between the k-points): 74 s on 4 vCPUs (AMD EPYC)."]}}